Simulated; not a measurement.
{"formula": "V3Si2", "space_group": "P4/mbm", "property": "phonon-limited electrical resistivity", "method": {"name": "An attempt at harmonic phonons and their coupling to each spin's electrons by linear response in PBEsol, without spin–orbit coupling", "program": "dft", "known_error": "It leaves out magnons and disorder of the spins, and in our tests it gave 0.24 to 0.79 times the measured resistivities of seven magnets that are ordered at 300 K, and Fe's current a polarisation of 21%, against 77% measured in a film (arXiv:2412.20531)."}, "notes": ["It's in PBEsol since we don't run r²SCAN's linear response on magnets.", "The remaining notes are on the crystal's structure and ground state.", "r²SCAN can give a metal moments that are too large, or that the real one lacks, and can choose the wrong order."], "structure": {"cell": {"a": 6.346, "c": 3.239}, "sites": [["V", "2a", 0, 0, 0], ["V", "4h", 0.17, 0.67, 0.5], ["Si", "4g", 0.3695, 0.8695, 0]], "relaxed_in": "r²SCAN", "starting_structure": "a calculated one from the Open Quantum Materials Database"}, "values": {"resistivity_300K_microohm_cm": null}, "ground_state": {"method": "r²SCAN", "program": "dft", "energy_above_hull_meV_per_atom": 66, "magnetic_order": "ferromagnetic"}, "notes_on_the_results": {"notes": ["No value is given. PBEsol loses its moments, so the response would be of another state than the ground state's. Either state may be the real one."]}, "run_times": {"this_property": ["PBEsol single point, 3 runs (10 atoms): from 10 s (72 k-points, spin-polarised) to 39 s (640 k-points, spin-polarised) on 4 vCPUs (Intel Xeon), summing to 68 s.", "PBEsol relaxation (10 atoms, 300 k-points, 5 steps): 19 s on 4 vCPUs (Intel Xeon).", "Together these used 5.8 vCPU-minutes."]}}